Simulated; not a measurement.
{"formula": "Sr2ScCrO6", "space_group": "C2/m", "property": "band gap and magnetic moments under pressure", "method": {"name": "r²SCAN+U (U = 1 eV on Cr), from cells of slightly less and more volume with the shape and atoms relaxed, at 0 K", "program": "dft", "known_error": "In our tests of r²SCAN on nine mostly stiff crystals without moments, the gap's dE/d ln V was on average 1.0 eV from the measured one and its dE/dP 7 meV per GPa, though a soft crystal's error per GPa can be many times that, and those tests say nothing of a magnet's slopes."}, "notes": ["The remaining notes are on the crystal's structure and ground state.", "r²SCAN+U can choose the wrong magnetic order, or give one to a crystal that really has none.", "With a U, an order of the d orbitals can distort a crystal far more than it really does."], "caution": "Some of these results are doubtful; see the notes after them.", "structure": {"cell": {"a": 9.546, "b": 5.569, "c": 5.582, "beta": 125.64}, "sites": [["Sr", "4i", 0.2491, 0, 0.7481], ["Sc", "2a", 0, 0, 0], ["Cr", "2d", 0, 0.5, 0.5], ["O", "4i", 0.2668, 0, 0.2307], ["O", "8j", 0.018, 0.2607, 0.2799]], "relaxed_in": "r²SCAN+U (U = 1 eV on Cr)", "starting_structure": "a calculated one from the Alexandria database"}, "values": {"gap_slope_with_pressure_meV_per_GPa": -2.0, "gap_slope_with_log_volume_eV": 0.33, "least_direct_gap_slope_with_log_volume_eV": -2.47, "log_moment_slope_with_log_volume": 1.13, "hydrostatic_bulk_modulus_GPa": 166}, "ground_state": {"method": "r²SCAN+U", "program": "dft", "energy_above_hull_meV_per_atom": 60, "band_gap_eV": 0.2, "magnetic_order": "ferromagnetic"}, "notes_on_the_results": {"notes": ["With 1% less and more volume (steps of 0.01 in ln V), and the shape and atoms relaxed, in the same magnetic order, the pressure changes by +1.70 and −1.62 GPa, which is a bulk modulus of 166 GPa. Each 1% of volume changes a by 0.31%, b by 0.39% and c by 0.36%, and the angles too.", "The r²SCAN+U gap changes by −3 meV when squeezed and by +4 meV when stretched, so dE/d ln V is 0.33 eV and dE/dP is −2.0 meV per GPa.", "The least direct gap changes by +25 meV when squeezed and by −25 meV when stretched, so its dE/d ln V is −2.47 eV and its dE/dP is 14.8 meV per GPa.", "The integral of the spin density's size, which is 0.15 μB per atom, changes by −1.10% when squeezed and by +1.17% when stretched, so d ln m/d ln V is 1.13. The net moment doesn't change.", "Its elastic constants didn't settle whether the structure is mechanically stable, and these results are for it with its symmetry kept.", "A slope of under 1 eV in the volume is within the method's error, so even its sign is unsure.", "The remaining notes are on the crystal's structure and ground state.", "The crystal's relaxation began in space group Fm-3m with 10 atoms in the primitive cell, and didn't keep that symmetry.", "In our tests on oxides of tetravalent or pentavalent Cr, so narrow a gap in r²SCAN with a U was typically a quarter of HSE06's. So it may be several times too narrow, though the only one that we could set against measurement was too wide."]}, "run_times": {"this_property": ["r²SCAN+U relaxation in a fixed cell, 9 runs (20 atoms, 192 k-points, spin-polarised): from 21 s (1 step) to 1.7 min (5 steps) on 16 vCPUs, summing to 7.0 min.", "r²SCAN+U single point, 3 runs (10 atoms, 300 k-points, spin-polarised): 13 to 20 s each on 16 vCPUs (Intel Xeon), summing to 49 s.", "r²SCAN+U single point with band energies, 3 runs (10 atoms, 300 k-points, bands at 293 k-points, spin-polarised): 14 to 18 s each on 16 vCPUs (AMD EPYC), summing to 49 s.", "Together these used 2.3 vCPU-hours."]}}